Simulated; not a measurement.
{"formula": "RbLiGe", "space_group": "C2/m", "property": "relaxed structure and formation energy", "method": {"name": "r²SCAN+rVV10", "program": "dft", "known_error": "On layered crystals in our tests, it missed measured formation enthalpies by 0.08 eV per atom and volumes by 1.9% on average. Its competing phases and elements may have used any of our builds. Put on one zero, their energies agreed within 0.13 meV per atom in nine of ten, but about one magnetic run in fifty ended in another state."}, "notes": ["The hull is built from a list of measured and predicted phases of these elements, in the same method. Most of those were relaxed by a learned potential and then loosely by DFT, which in a few left the potential's cell as it was.", "The states at the Fermi level are averaged over about 0.1 eV.", "The formation energy is relative to bcc Rb, bcc Li and diamond Ge.", "Our list of phases has no other structure of this formula, so none was compared."], "values": {"formation_energy_eV_per_atom": -0.246, "energy_above_hull_meV_per_atom": 51, "cohesive_energy_eV_per_atom": 2.42, "band_gap_eV": 0.0, "states_at_fermi_level_per_eV_per_atom": 0.11, "unenhanced_sommerfeld_coefficient_mJ_per_K2_per_mol_of_atoms": 0.26, "density_g_per_cm3": 2.59, "volume_Å3_per_atom": 35.28, "magnetic_order": "none", "dimensions_of_bonding": 2, "is_polar": false, "nearest_neighbours_Å": {"Ge–Ge": 2.33, "Li–Li": 2.67, "Rb–Ge": 3.53}, "neighbours": {"Rb": "3 Ge at 3.53 Å, 4 Li (1 at 3.76 and 3 at 4.19 Å) and 6 Rb at 4.55 Å", "Li": "3 Li at 2.67 Å, 6 Ge (3 at 2.78 and 3 at 2.98 Å) and 1 Rb at 3.76 Å", "Ge": "1 Ge at 2.33 Å, 6 Li (3 at 2.78 and 3 at 2.98 Å) and 3 Rb at 3.53 Å"}, "lowest_mixture_of_other_formulas": [{"formula": "Li13Ge5", "space_group": "P-3m1", "share_of_atoms": 0.462, "formation_energy_eV_per_atom": -0.39, "structure_is_by_analogy": true}, {"formula": "RbGe", "space_group": "P-43n", "share_of_atoms": 0.41, "formation_energy_eV_per_atom": -0.284, "structure_is_from": "the Materials Project"}, {"formula": "Rb", "share_of_atoms": 0.128}], "energy_above_that_mixture_meV_per_atom": 51}, "structure": {"cell": {"a": 7.881, "b": 4.55, "c": 12.118, "beta": 103.03}, "sites": [["Rb", "4i", 0.2301, 0, 0.2022], ["Li", "4i", 0.3406, 0, 0.521], ["Ge", "4i", 0.0343, 0, 0.5986]], "relaxed_in": "r²SCAN+rVV10", "before_relaxation": {"source": "a calculated one from the Alexandria database", "space_group": "P-1", "cell": {"a": 4.604, "b": 4.604, "c": 12.036, "alpha": 80.18, "beta": 79.79, "gamma": 60.1}, "sites": [["Rb", "2i", 0.2373, 0.2484, 0.3002], ["Li", "2i", 0.34, 0.3389, 0.9793], ["Ge", "2i", 0.0324, 0.0288, 0.8996]]}}, "notes_on_the_results": {"notes": ["DFT reaches this structure both by itself and after a learned potential has taken the relaxation's first steps. No distortion of lower symmetry was looked for, except any that an order of spins or orbitals brings, so the crystal may be unstable against one.", "The crystal's relaxation began in space group P-1 with 6 atoms in the primitive cell, and ended within 0.03 Å of the higher symmetry of space group C2/m.", "The strongest bonds, judged by their lengths, form layers, and the shortest contact between those is Rb–Rb at 5.40 Å.", "No moments survive from a start with parallel spins.", "It has no gap, as the valence and conduction bands overlap, by at least 0.30 eV."]}, "run_times": {"relaxation_and_ground_state": ["The learned potential PET-MAD, first guess at the structure, which DFT may not use (6 atoms): 10 s on 4 vCPUs (AMD EPYC).", "r²SCAN+rVV10 single point, 6 runs (6 atoms): from 6 s (60 k-points, light settings) to 18 s (50 k-points, spin-polarised) on 4 vCPUs (Intel Xeon), summing to 81 s.", "r²SCAN+rVV10 relaxation, 5 runs (6 atoms): from 7 s (50 k-points, 6 steps) to 23 s (192 k-points, 11 steps) on 16 vCPUs (Intel Xeon), summing to 71 s.", "r²SCAN+rVV10 single point with band energies (6 atoms, 112 k-points, bands at 294 k-points): 10 s on 16 vCPUs (Intel Xeon).", "r²SCAN+rVV10 single point with band energies, 2 runs (6 atoms, 112 k-points): 12 s (bands at 30 k-points) and 15 s (bands at 15 k-points) on 4 vCPUs (Intel Xeon).", "Together these used 29 vCPU-minutes."]}}